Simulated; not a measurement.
{"formula": "Sr2RhPdGa4", "space_group": "Amm2", "property": "surface energy and work function", "of": {"face": "(1 0 0)", "terminations": ["Ga, with SrRh at 1.37 Å beneath it as cut", "Ga, with SrPd at 1.44 Å beneath it as cut"]}, "method": {"name": "r²SCAN on a slab", "program": "dft", "known_error": "In our r²SCAN tests, work functions were 0.2 eV too low on average and up to 0.7 (37 faces of 16 crystals), and five elements' mean surface energies within 21% of measurement; compounds' are untested."}, "notes": ["The surface stress is rough: in our test on one face of a metal, it went from 0.8 to 1.9 N/m with the mesh and the thickness.", "The slab's two sides differ, so its energy and stress are their means, and any pair of numbers is in the order of the terminations.", "The slab is bare and stoichiometric. A learned potential (PET-OMat) chose its cut and starting positions, from which r²SCAN relaxed it, with its middle held. A reconstruction may have been missed, and no other thickness was tried."], "values": {"mean_surface_energy_J_per_m2": 0.93, "work_function_eV": [3.8, 3.88], "mean_tensile_surface_stress_averaged_over_directions_N_per_m": 0.1, "outer_atoms_move_out_from_slab_middle_A": [{"Ga": -0.16}, {"Ga": -0.29}]}, "structure": {"cell": {"a": 7.337, "b": 4.198, "c": 11.173}, "sites": [["Sr", "2a", 0, 0, 0], ["Sr", "2b", 0.5, 0, 0.1048], ["Rh", "2a", 0, 0, 0.2693], ["Pd", "2b", 0.5, 0, 0.8327], ["Ga", "4c", 0.1872, 0, 0.7256], ["Ga", "4c", 0.3039, 0, 0.3793]], "relaxed_in": "r²SCAN", "starting_structure": "a calculated one from the Open Quantum Materials Database", "slab": {"atoms": 16, "thickness_A": 14.7, "surface_cell": {"a": 4.2, "b": 5.97, "gamma": 69.4}}}, "ground_state": {"method": "r²SCAN", "program": "dft", "energy_above_hull_meV_per_atom": 50, "magnetic_order": "none"}, "notes_on_the_results": {"notes": ["The cut breaks 17.1 Sr–Ga (3.35 to 3.39 Å), 8.5 Ga–Ga (2.84 Å), 4.3 Pd–Ga (2.59 Å), 4.3 Rh–Ga (2.55 Å) and 4.3 Sr–Sr (3.85 Å) bonds per nm², for the two new faces together.", "Another cut of this face gives 0.99 J/m², as the mean of its two sides."]}, "run_times": {"this_property": ["The learned potential PET-OMat, first guess at the structure, which DFT may not use (8 atoms): 8 s on 4 vCPUs (AMD EPYC).", "The learned potential PET-OMat, screening and relaxations of candidate slabs, 3 runs (at most 112 atoms): from 30 s (1 face) to 3.6 min (13 faces) on 16 vCPUs (AMD EPYC), summing to 5.0 min.", "r²SCAN relaxation in a fixed cell, 4 runs (cell with vacuum): from 20 s (16 atoms, 81 k-points, 5 steps) to 1.8 min (40 atoms, 20 k-points, 8 steps) on 16 vCPUs, summing to 4.1 min.", "r²SCAN single point, 8 runs: from 20 s (8 atoms, 1,521 k-points) to 1.8 min (40 atoms, 40 k-points, cell with vacuum) on 16 vCPUs, summing to 6.8 min.", "Together these used 4.3 vCPU-hours.", "These runs were for 4 cuts of its faces together."]}}